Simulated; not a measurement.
{"formula": "Sr2(CN2)Cl2", "space_group": "C2/m", "property": "point defect", "of": {"defect": "interstitial H"}, "method": {"name": "HSE06 supercell at one k-point, with the atoms held where r²SCAN left them after a search in PBEsol, and corrected for its size", "program": "VASP 6.6.1, with our DFT code for the band gap and the permittivities, and pydefect 0.10.1 for the correction", "known_error": "Hydrogen's levels were 0.09 eV from measured ones on average in eight semiconductors, though in wide gaps it came out deep where a shallow state is also seen."}, "notes": ["Charges from +1 to −1 were calculated, in a supercell of 56 atoms whose images lie 11.2 Å apart. There, at one mean-value k-point, away from Γ, VASP relaxed eleven defect structures with PBEsol, and then, with r²SCAN, the best at each charge that the defect held. A relaxation stops, often at its first step in the second functional, once it is predicted to gain under 4 meV more in the first or 8 meV in the second, and that gain is counted. One that runs out of steps may have up to 50 meV left. The size correction (after Kumagai and Oba) uses a static permittivity of 6.3 to 7.9 by axis.", "Only its likeliest places were calculated, so a lower one may have been missed. Only the nearest neighbours are listed, so longer bonds may be left out.", "The remaining notes are on the crystal's structure and ground state.", "The gap in r²SCAN is typically 20 to 30% too narrow, by our tests."], "caution": "Some of these results are doubtful; see the notes after them.", "values": {"host_band_gap_eV": 5.46, "stable_charges": [1, -1], "transition_levels": [{"charges": "+1/-1", "above_valence_band_eV": 3.17, "below_conduction_band_eV": 2.3}]}, "structure": {"cell": {"a": 9.655, "b": 4.267, "c": 7.275, "beta": 97.98}, "sites": [["Sr", "4i", 0.3179, 0, 0.2284], ["C", "2a", 0, 0, 0], ["N", "4i", 0.1151, 0, 0.946], ["Cl", "4i", 0.37, 0, 0.6488]], "relaxed_in": "r²SCAN", "starting_structure": "a measured one from the Crystallography Open Database"}, "ground_state": {"method": "r²SCAN", "program": "our DFT code", "energy_above_hull_meV_per_atom": 0, "magnetic_order": "none"}, "notes_on_the_results": {"notes": ["VASP then ran HSE06 on three of the defect's structures and on the perfect cell, with the atoms held. Those are the states that were stable in r²SCAN or might become so, and the hybrid hasn't tested any other charge. The valence-band top is the perfect cell's highest level, moved by r²SCAN's step from its k-point to the true top, and the gap of 5.5 eV is HSE06's by our DFT code.", "As the Fermi level rises through the gap, the defect's charge goes from +1 to −1. (+1/−1) lies 3.17 eV above the valence-band top and 2.30 eV below the conduction-band bottom. It takes more than one electron at once (negative U), and there the charge 0 lies 0.57 eV higher.", "Counting from the valence-band top, the study from r²SCAN's energies, in the same gap, has (+1/−1) at 3.07 eV.", "At a charge of +1, it has 1 N at 1.04 Å. At a charge of −1, it has 2 Sr at 2.39 Å and 1 N at 2.85 Å.", "HSE06 often makes so wide a gap too narrow, by a few tenths of an eV or, in the widest, by over 2 eV, so levels may lie further from one edge or both than is given, and one just inside the true gap may be missed."]}, "run_times": {"this_property": ["Our DFT code, r²SCAN single point (7 atoms, 72 k-points): 5 s on 4 vCPUs (AMD EPYC).", "Our DFT code, HSE06 single point with band energies (7 atoms, 36 k-points, bands at 3 k-points): 30 s on 16 vCPUs (Intel Xeon).", "Our DFT code, r²SCAN single point with band energies (7 atoms, 162 k-points, bands at 4 k-points): 5 s on 4 vCPUs (AMD EPYC).", "Our DFT code, r²SCAN DFPT Γ-point phonons, permittivity and Born charges with their ground state (7 atoms, 72 k-points, further k-points of its own for the field's response): 8 s on 16 vCPUs (AMD EPYC).", "pydefect, finite-size charge corrections, 13 runs: 2 to 3 s each on 4 vCPUs, summing to 32 s.", "Its runs, timed or not, include those on the perfect crystal, and the semilocal search for the defect's structures."]}}